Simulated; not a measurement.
{"formula": "ZnSnP2", "space_group": "I-42d", "property": "second-order optical susceptibility", "method": {"name": "r²SCAN perturbation theory to third order, for the electrons at low frequency with the ions held", "program": "The DFT code, with our own scripts for the figures over directions", "known_error": "In our tests on CdTe, ZnGeP₂, GaAs and ZnO, whose gaps in r²SCAN are under 1.5 eV, the largest entries were 1.2, 1.2, 1.35 and 3.2 times those measured with infrared light (ZnO's by Zu et al., arXiv:2304.14532), and a smaller entry was far rougher."}, "notes": ["The response has local fields but no excitons, and keeps r²SCAN's own gap, which is about 1.3 eV on its k-mesh, though a mesh can miss the band edges.", "d is half of χ⁽²⁾, in Voigt's notation with x, y and z along a, b and c. Symmetry, and Kleinman's at low frequency, gives the entries that aren't listed, and all change sign in the inverted crystal.", "A powder's d is Kurtz and Perry's root mean square over orientations, which ignores phase matching. The largest d is a size, without its sign.", "A direction in square brackets is a lattice vector's.", "The values leave out spin–orbit coupling.", "The remaining notes are on the crystal's structure and ground state.", "The gap in r²SCAN is typically 20 to 30% too narrow, by our tests."], "structure": {"cell": {"a": 5.651, "c": 11.324}, "sites": [["Zn", "4a", 0, 0, 0], ["Sn", "4b", 0, 0, 0.5], ["P", "8d", 0.2283, 0.25, 0.125]], "relaxed_in": "r²SCAN", "starting_structure": "a calculated one from the Materials Project"}, "values": {"powder_d_pm_per_V": 70.7, "largest_d_with_pump_and_harmonic_polarised_alike_pm_per_V": 96.6, "light_polarised_for_that_d": "along [221]", "d_pm_per_V": {"d14": 83.7}, "refractive_indices_for_light_polarised": {"across c": 3.249, "along c": 3.253}, "miller_ratio_pm_per_V": 0.081}, "ground_state": {"method": "r²SCAN", "program": "dft", "energy_above_hull_meV_per_atom": 0, "magnetic_order": "none"}, "notes_on_the_results": {"notes": ["Miller's ratio is the powder's d over the cube of the mean linear susceptibility. The run bounds its own numerical error at 1.41 pm/V in an entry of d."]}, "run_times": {"this_property": ["r²SCAN DFPT Raman tensors and χ⁽²⁾ with their ground state, 2 runs (8 atoms): 12 min (4×4×4 k-mesh, 8×8×8 k-mesh for the field's response in a reduced basis) and 35 min (6×6×6 k-mesh, 1,200-point k-mesh for the field's response in a reduced basis) on 16 vCPUs (AMD EPYC)."]}}